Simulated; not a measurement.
{"formula": "Ga3AlSb4", "space_group": "P-43m", "property": "point defect", "of": {"defect": "Sb vacancy"}, "method": {"name": "r²SCAN+rVV10 supercell at one k-point, searched from several starting structures in PBEsol, corrected for its size, and set against HSE06's band edges", "program": "VASP 6.6.1, with our DFT code for the band edges and the permittivity, and pydefect 0.10.1 for the correction", "known_error": "Seven anion vacancies' levels were 0.6 eV from measured ones on average; formation energies were 0.5 eV off for Schottky and Frenkel pairs, nearly all in halides, and a like calculation of neutral oxygen vacancies was 0.8 eV off."}, "notes": ["Charges from +3 to −3 were calculated, in a supercell of 48 atoms whose images lie 10.6 Å apart. There, at one mean-value k-point, away from Γ, VASP relaxed 20 defect structures with PBEsol, and then, with r²SCAN+rVV10, the best at each charge that the defect held. A relaxation stops, often at its first step in the second functional, once it is predicted to gain under 4 meV more in the first or 8 meV in the second, and that gain is counted. One that runs out of steps may have up to 50 meV left. The size correction (after Kumagai and Oba) uses a static permittivity of 14.8.", "The remaining notes are on the crystal's structure and ground state.", "Without spin–orbit coupling, a narrow gap in r²SCAN+rVV10 of a compound of Sb, Te, Hg or Tl can be too wide as well as too narrow.", "With spin–orbit coupling a gap in r²SCAN+rVV10 is usually too narrow, so it needn't be nearer the real one than the gap without."], "caution": "Some of these results are doubtful; see the notes after them.", "values": {"host_band_gap_eV": 1.06, "stable_charges": [1, -1, -3], "further_charges_may_be_stable": true, "transition_levels": [{"charges": "+1/-1", "above_valence_band_eV": 0.27, "below_conduction_band_eV": 0.8}, {"charges": "-1/-3", "above_valence_band_eV": 0.6, "below_conduction_band_eV": 0.46}], "formation_energy_with_fermi_level_at_valence_band_top_eV": {"+3": 3.42, "+2": 3.27, "+1": 2.86, "0": 3.21, "-1": 3.39, "-2": 4.08, "-3": 4.6}, "formation_energy_with_fermi_level_in_mid_gap_eV": 2.86, "growth_for_these_energies": {"favours_the_defect": "most", "chemical_potentials_from_elements_at_0_K_eV": {"Sb": -0.41}, "in_equilibrium_with": ["elemental Ga", "solid AlSb from the Materials Project"]}, "opposite_growth": {"chemical_potentials_from_elements_at_0_K_eV": {"Sb": 0.0}, "in_equilibrium_with": ["elemental Sb"], "adds_to_formation_energy_eV": 0.41}, "capture_of_a_carrier": {"charge_before": -2, "captures": "electron", "zero_phonon_line_eV": 0.55, "relaxation_energy_eV": 0.3, "mean_phonon_energy_meV": 17, "huang_rhys_factor": 17.5, "classical_barrier_to_nonradiative_capture_eV": 0.05, "emission_peak_if_radiative_eV": null, "emission_width_at_300_K_eV": null}}, "structure": {"cell": {"a": 6.119}, "sites": [["Ga", "3c", 0, 0.5, 0.5], ["Al", "1a", 0, 0, 0], ["Sb", "4e", 0.2507, 0.2507, 0.2507]], "relaxed_in": "r²SCAN+rVV10", "starting_structure": "an ordered model of a disordered alloy, made by putting other elements into a structure from the Materials Project or the Crystallography Open Database and relaxing it with the learned potential PET-OMat"}, "ground_state": {"method": "r²SCAN+rVV10", "program": "our DFT code", "energy_above_hull_meV_per_atom": 2, "magnetic_order": "none"}, "notes_on_the_results": {"notes": ["Aligned by the mean electrostatic potential, HSE06's valence-band top lies 0.15 eV below r²SCAN+rVV10's, and its conduction-band bottom 0.20 eV above r²SCAN+rVV10's, whose gap is 0.71 eV with the supercell's settings. These values leave out spin–orbit coupling, which narrows the ground state's gap by 0.22 eV. Unless it is said below, a deep level stays put while those edges move, so its depth changes by that edge's shift.", "The level (+1/−1) takes more than one electron at once, but there the charge 0 lies 0.09 eV higher, so near that a negative U isn't shown. The level (−1/−3) takes more than one electron at once, but there the charge −2 lies 0.09 eV higher, so near that a negative U isn't shown.", "At a charge of +1, its 3 nearest Ga (at first 2.65 Å away) move by up to 0.5 Å outwards and 0.6 Å inwards, and its nearest Al (at first 2.66 Å away) moves about 0.55 Å inwards. At a charge of −1, its 3 nearest Ga (at first 2.65 Å away) move about 0.5 Å inwards, and its nearest Al (at first 2.66 Å away) moves about 0.55 Å inwards. At a charge of −3, one Al atom nearby moves 1.8 Å towards the site, and then has 3 Ga at 2.60 Å.", "At a charge of +3 it or the atoms near it can rearrange, but the best such structure that was found misses being stable by 0.57 eV where it comes nearest: its 3 nearest Ga (at first 2.65 Å away) move about 0.55 Å outwards, and its nearest Al (at first 2.66 Å away) moves about 0.5 Å outwards.", "These energies put the crystal 2 meV per atom above its competing phases of other formulas, which is within the functional's error, so it is taken as level with them, which narrows the chemical potentials' range or fixes them.", "At a charge of −2 the defect can capture an electron from the conduction-band bottom, which frees 0.55 eV. The atoms then move, by 3.8 amu^½ Å in mass-weighted distance, and give 0.30 eV to phonons, so the emission peaks at 0.24 eV. Of that relaxation, 0.02 eV is the correction for the cell's size, mostly for the ions' polarisation beyond it. The motion and its forces are only those within the cell. By the forces that set off that motion, the phonons' mean energy is 17 meV, and so the Huang–Rhys factor is 18. That makes the band 0.17 eV wide at half its height in the cold, and 0.30 eV at 300 K. The two states' parabolas cross 0.05 eV up, which is the classical barrier to capture without light. Any error in HSE06's gap passes into these energies. This capture is at the level (−2/−3), 0.52 eV above the valence-band top and 0.55 eV below the conduction-band bottom. That isn't among the levels above, since the state at a charge of −2 misses being stable by 0.09 eV where it comes nearest. In that state, with one unpaired electron and 36% of the atoms' spin on two Ga, one Al atom nearby moves 1.4 Å towards the site, and then has 3 Ga at 2.68 to 2.94 Å and 3 Sb at 3.00 to 3.05 Å. Stiff modes rule the phonons' mean energy, so the Huang–Rhys factor is a lower bound. By these energies so much of what the capture frees goes to phonons that it would hardly give light, so its peak and width are only for information. In our tests in GaN, this method's emission peaks were 0.15 to 0.9 eV too low.", "The size correction reaches 1.6 eV, so the energy at a charge of −3 is less sure. Only the nearest neighbours are listed, so longer bonds may be left out."]}, "run_times": {"this_property": ["Our DFT code, r²SCAN single point, 2 runs (8 atoms): 6 s (54 k-points) and 10 s (256 k-points) on 4 vCPUs (AMD EPYC).", "Our DFT code, r²SCAN single point with band energies, 3 runs (8 atoms, 5×5×5 k-mesh): from 6 s (bands at 4 k-points) to 12 s (bands at 36 k-points) on 4 vCPUs (AMD EPYC), summing to 27 s.", "Our DFT code, HSE06 single point with band energies (8 atoms, 5×5×5 k-mesh, bands at 2 k-points): 44 s on 16 vCPUs (AMD EPYC).", "Our DFT code, r²SCAN DFPT Γ-point phonons, permittivity and Born charges with their ground state (8 atoms, 256 k-points, 256-point k-mesh for the density and further k-points of its own for the field's response): 49 s on 16 vCPUs (AMD EPYC).", "pydefect, finite-size charge corrections, 25 runs: 2 to 3 s each on 4 vCPUs (AMD EPYC), summing to 51 s.", "Its runs, timed or not, include those on the perfect crystal, and any on an element, but not those behind its hull of competing phases."]}}